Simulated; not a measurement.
{"material": "amorphous SiO₂/largely crystalline HfO₂ with an oxide layer of Rb", "family": "dipole layers between amorphous silica and largely crystalline hafnia", "design": {"dopant": "Rb", "codopant": null, "share": 50}, "added_cations_1e14_per_cm2": {"Rb": 7.26}, "method": "Learned potentials made this structure. NEP89 quenched the two films, and PET-MAD relaxed them, and then, with every mass set to 25 u, melted the middle of the stack at 5000 K, held it at 3200 K for 4.5 ps, cooled it to 1400 K in 9 ps and then to 100 K, and relaxed it. r²SCAN at 500 eV (PAW, Γ point, dipole correction) then relaxed it for up to 12 steps, towards 0.12 eV/Å. Atoms tagged 0 stayed where the potentials put them, and those tagged 2 moved as one body. The undoped stacks' and crystalline oxides' values were calculated beforehand in the DFT code, with the same PAW files. A threshold shift is the vacuum step of a blank, which is the same stack with a layer of HfO₂, less this stack's.", "check_against_measurements": "This method missed its check: for six elements, differences between mean shifts were 0.32 V off, where 0.25 was allowed and predicting no change gives 0.44. That supports a large change's direction, and not its size. The other quantities are unchecked. No measured shift was compared for Rb.", "limits": "There is no silicon channel, gate metal or fixed charge, and the layer was put at the interface by hand. The potentials have no explicit long-range electrostatics. PET-MAD's energies favour large dipoles more than r²SCAN's do, so it probably exaggerates differences between layers. The slab's free faces can set its gap. The melt's height is fixed by an assumed volume for each oxide, which the added thickness mostly repeats.", "note": "This is one small glass. Its step scatters from glass to glass by 0.6 to 1.2 V, depending on the layer, so only the mean of many is a prediction. A state's shares are as the DFT code divides it among the atoms, and another division would give other shares.", "zero_of_the_shifts": "The blank only adds HfO₂ to HfO₂, which should shift nothing, yet its vacuum step lies 0.26 ± 0.05 V from that of the stack with no layer, for an unknown cause. So the zero of these shifts is unsure by about that much, and those from the blank were mostly more negative than the measured ones.", "threshold_shift_of_all_cells_V": {"mean": -2.166, "standard_error": 0.126, "cells": 112, "mean_from_the_stack_with_no_layer": -1.906}, "r2SCAN": {"vacuum_step_hafnia_less_silica_eV": -1.193, "slab_gap_eV": 3.402, "highest_filled_state_shares": {"Si": 0.04, "O": 0.93, "Hf": 0.0, "Rb": 0.02}, "lowest_empty_state_shares": {"Si": 0.0, "O": 0.39, "Hf": 0.61, "Rb": 0.0}, "threshold_shift_V": -0.724, "largest_force_left_eV_per_angstrom": 0.108, "dopants": {"Rb": {"effective_coordination_number": 5.51, "oxygen_bond_angstrom": 2.946, "share_of_its_oxygens_on_Si": 0.79, "share_of_its_oxygens_on_Hf": 0.45}}, "Si_O_Si_bridges": 40, "oxygens_on_one_Si": 16, "O_O_bonds": 0}, "structure_from_the_learned_potentials": {"cell_angstrom": [10.5, 10.5, 29.0], "elements": "Si Si O O Si O Si O O O O O Si O O O Si O O O O Si O O Si O O O O O Si O O O O O O Si O O Si O O O Si O O O O O O Si O Si O O O Si O Si Si O Si Si Si Si Si O Si O Si O O O O Hf O Hf O O Hf O O Hf Hf Hf O Hf Hf O Hf O O O O O O O O Hf Hf O O O Hf Hf O Hf O O O O O Hf O O Hf Hf O O O Hf O O O O O Hf O O O Hf Hf O O O O Hf Hf Hf O O O O Rb O Rb O Rb Rb O Rb Rb O Rb Rb", "tags": "111011001010100101001111001110011000111011100111001000000111101000000110222122221111121121111222212122212212221121122211112111211122212211212121111111111111", "positions_angstrom": [[9.188, 8.396, 11.348], [7.457, 8.095, 13.032], [9.404, 7.681, 9.899], [8.092, 8.083, 7.603], [0.093, 1.846, 8.57], [7.761, 9.17, 11.72], [3.524, 4.917, 7.628], [3.116, 3.634, 6.684], [1.77, 8.388, 9.006], [4.098, 6.416, 5.137], [8.46, 4.129, 10.659], [0.769, 2.7, 5.707], [1.626, 9.607, 11.752], [2.774, 8.664, 6.106], [2.64, 6.227, 7.269], [7.608, 1.714, 9.698], [5.498, 5.743, 5.769], [8.963, 7.361, 12.64], [1.29, 6.825, 5.181], [4.812, 10.078, 5.701], [10.479, 9.348, 11.617], [4.762, 3.443, 9.882], [3.919, 0.108, 14.653], [8.659, 2.232, 12.337], [6.309, 0.128, 5.895], [5.06, 5.32, 7.275], [1.401, 0.223, 15.531], [7.01, 6.422, 10.928], [3.534, 4.4, 9.173], [6.863, 2.955, 7.338], [2.055, 2.389, 6.664], [5.114, 2.061, 9.021], [1.761, 0.277, 12.947], [10.346, 6.828, 7.522], [1.585, 2.335, 8.222], [8.13, 5.674, 8.616], [0.356, 1.917, 17.347], [8.626, 2.297, 14.023], [8.206, 3.684, 14.749], [6.619, 6.899, 5.713], [0.267, 7.384, 19.086], [0.495, 0.235, 8.414], [5.992, 7.571, 13.188], [3.594, 10.123, 8.136], [2.75, 7.057, 5.876], [10.114, 2.118, 10.107], [6.094, 4.321, 9.676], [7.593, 1.126, 14.425], [6.418, 1.572, 5.136], [9.166, 7.465, 5.281], [2.379, 8.287, 12.135], [3.431, 10.082, 6.529], [10.021, 4.987, 5.77], [7.791, 7.989, 5.995], [2.642, 0.963, 6.166], [6.151, 4.342, 5.161], [6.517, 0.387, 7.48], [2.445, 0.688, 14.351], [2.181, 0.03, 10.479], [1.98, 9.916, 8.945], [8.645, 2.539, 10.712], [9.66, 3.036, 7.691], [7.388, 5.229, 10.01], [9.029, 7.041, 8.442], [10.364, 6.546, 5.911], [6.956, 3.012, 5.705], [6.589, 1.735, 8.365], [8.534, 3.008, 5.308], [9.867, 3.431, 6.116], [1.713, 7.753, 19.664], [0.082, 1.064, 16.003], [7.341, 9.453, 5.442], [5.991, 7.344, 23.858], [8.384, 9.092, 21.851], [3.184, 0.343, 23.806], [3.63, 2.151, 19.579], [5.662, 2.093, 22.047], [9.8, 0.339, 22.336], [5.991, 0.344, 23.859], [3.134, 9.094, 21.849], [3.202, 9.113, 19.748], [6.055, 5.244, 17.416], [1.874, 3.412, 19.553], [0.453, 1.855, 19.346], [5.508, 5.664, 19.209], [7.135, 9.092, 23.436], [4.383, 7.368, 20.223], [7.617, 2.168, 19.768], [4.549, 7.343, 22.332], [7.815, 8.762, 14.518], [4.407, 1.846, 15.851], [8.722, 5.031, 17.561], [2.74, 2.284, 14.595], [5.662, 5.592, 22.046], [3.133, 2.094, 21.849], [0.742, 0.34, 23.862], [3.133, 5.596, 21.85], [5.68, 2.022, 19.082], [8.432, 3.844, 23.81], [7.617, 10.182, 15.833], [1.887, 5.59, 23.437], [5.991, 3.844, 23.86], [0.412, 9.092, 22.049], [7.216, 6.994, 19.449], [7.136, 5.592, 23.437], [1.886, 2.091, 23.436], [5.851, 0.538, 16.477], [7.136, 2.092, 23.437], [0.741, 3.841, 23.864], [3.182, 3.843, 23.805], [7.962, 2.305, 17.81], [4.416, 0.246, 20.226], [8.383, 2.094, 21.852], [8.206, 8.794, 19.439], [0.517, 5.79, 18.817], [3.183, 7.343, 23.808], [9.799, 7.341, 22.337], [4.55, 3.844, 22.332], [3.539, 1.977, 17.593], [9.584, 3.522, 20.098], [5.62, 3.298, 15.605], [2.426, 5.36, 19.81], [0.411, 5.591, 22.05], [2.011, 0.624, 19.574], [7.03, 4.233, 19.796], [9.922, 8.41, 18.201], [0.411, 2.091, 22.052], [5.698, 0.04, 18.433], [3.539, 5.702, 18.338], [9.616, 7.251, 20.272], [0.743, 7.341, 23.861], [1.888, 9.09, 23.436], [9.799, 3.84, 22.338], [10.118, 1.953, 14.68], [8.432, 7.343, 23.811], [8.432, 0.342, 23.809], [7.163, 0.042, 19.843], [8.712, 5.322, 19.468], [4.551, 0.344, 22.334], [7.334, 3.848, 16.656], [5.661, 9.094, 22.046], [4.296, 4.087, 20.207], [8.383, 5.595, 21.852], [7.224, 9.246, 17.693], [6.012, 4.801, 13.062], [4.384, 3.13, 11.374], [1.458, 6.282, 10.317], [9.48, 10.442, 16.29], [0.181, 8.304, 14.64], [4.686, 7.899, 15.627], [4.213, 9.241, 18.097], [4.827, 7.956, 10.449], [1.506, 4.261, 16.496], [9.62, 0.612, 20.12], [5.563, 0.638, 12.148], [1.787, 2.798, 11.789]]}, "structure_after_r2SCAN": {"cell_angstrom": [10.5, 10.5, 29.0], "elements": "Si Si O O Si O Si O O O O O Si O O O Si O O O O Si O O Si O O O O O Si O O O O O O Si O O Si O O O Si O O O O O O Si O Si O O O Si O Si Si O Si Si Si Si Si O Si O Si O O O O Hf O Hf O O Hf O O Hf Hf Hf O Hf Hf O Hf O O O O O O O O Hf Hf O O O Hf Hf O Hf O O O O O Hf O O Hf Hf O O O Hf O O O O O Hf O O O Hf Hf O O O O Hf Hf Hf O O O O Rb O Rb O Rb Rb O Rb Rb O Rb Rb", "tags": "111011001010100101001111001110011000111011100111001000000111101000000110222122221111121121111222212122212212221121122211112111211122212211212121111111111111", "positions_angstrom": [[9.102, 8.423, 11.269], [7.262, 7.949, 12.747], [9.423, 7.666, 9.869], [8.092, 8.083, 7.603], [0.097, 1.811, 8.516], [7.601, 9.084, 11.503], [3.524, 4.917, 7.628], [3.116, 3.634, 6.684], [1.76, 8.351, 8.916], [4.098, 6.416, 5.137], [8.491, 4.087, 10.602], [0.769, 2.7, 5.707], [1.45, 9.6, 11.655], [2.774, 8.664, 6.106], [2.64, 6.227, 7.269], [7.604, 1.682, 9.663], [5.498, 5.743, 5.769], [8.892, 7.382, 12.54], [1.29, 6.825, 5.181], [4.812, 10.078, 5.701], [10.304, 9.476, 11.471], [4.752, 3.444, 9.876], [3.797, 0.038, 14.35], [8.658, 2.14, 12.218], [6.309, 0.128, 5.895], [5.06, 5.32, 7.275], [1.3, 0.024, 15.34], [7.081, 6.4, 10.946], [3.54, 4.413, 9.173], [6.863, 2.955, 7.338], [2.055, 2.389, 6.664], [5.113, 2.077, 9.007], [1.571, 0.306, 12.776], [10.346, 6.828, 7.522], [1.585, 2.335, 8.222], [8.13, 5.674, 8.616], [0.227, 1.702, 17.124], [8.563, 2.194, 13.865], [8.16, 3.618, 14.523], [6.619, 6.899, 5.713], [0.19, 7.152, 18.68], [0.501, 0.213, 8.3], [5.765, 7.483, 12.888], [3.594, 10.123, 8.136], [2.75, 7.057, 5.876], [10.12, 2.06, 10.047], [6.085, 4.339, 9.718], [7.48, 1.062, 14.22], [6.418, 1.572, 5.136], [9.166, 7.465, 5.281], [2.112, 8.24, 12.074], [3.431, 10.082, 6.529], [10.021, 4.987, 5.77], [7.791, 7.989, 5.995], [2.642, 0.963, 6.166], [6.151, 4.342, 5.161], [6.517, 0.387, 7.48], [2.298, 0.601, 14.168], [2.118, -0.019, 10.403], [1.959, 9.882, 8.879], [8.66, 2.494, 10.636], [9.66, 3.036, 7.691], [7.419, 5.204, 10.012], [9.029, 7.041, 8.442], [10.364, 6.546, 5.911], [6.956, 3.012, 5.705], [6.589, 1.735, 8.365], [8.534, 3.008, 5.308], [9.867, 3.431, 6.116], [1.638, 7.495, 19.27], [-0.038, 0.847, 15.786], [7.341, 9.453, 5.442], [5.881, 7.106, 23.449], [8.274, 8.855, 21.442], [3.074, 0.105, 23.396], [3.535, 1.986, 19.207], [5.552, 1.856, 21.638], [9.69, 0.102, 21.927], [5.881, 0.106, 23.449], [3.024, 8.857, 21.44], [2.96, 9.028, 19.347], [6.002, 5.252, 16.982], [1.766, 3.212, 19.254], [0.353, 1.664, 19.088], [5.4, 5.539, 18.792], [7.025, 8.855, 23.026], [4.246, 7.068, 19.822], [7.465, 1.995, 19.358], [4.439, 7.106, 21.922], [7.525, 8.637, 14.254], [4.287, 1.741, 15.576], [8.681, 4.892, 17.18], [2.566, 2.196, 14.438], [5.552, 5.355, 21.637], [3.023, 1.857, 21.44], [0.632, 0.102, 23.452], [3.023, 5.359, 21.44], [5.557, 1.811, 18.676], [8.322, 3.607, 23.401], [7.453, 10.057, 15.539], [1.777, 5.353, 23.027], [5.881, 3.607, 23.451], [0.302, 8.854, 21.639], [7.16, 6.83, 19.092], [7.026, 5.355, 23.027], [1.776, 1.853, 23.027], [5.676, 0.362, 16.193], [7.026, 1.855, 23.028], [0.631, 3.604, 23.455], [3.072, 3.605, 23.395], [7.869, 2.11, 17.43], [4.315, 0.041, 19.842], [8.273, 1.857, 21.443], [8.166, 8.654, 19.077], [0.422, 5.56, 18.432], [3.073, 7.106, 23.398], [9.689, 7.103, 21.927], [4.44, 3.607, 21.923], [3.343, 1.842, 17.268], [9.442, 3.306, 19.714], [5.534, 3.16, 15.336], [2.371, 5.201, 19.386], [0.301, 5.354, 21.64], [1.9, 0.362, 19.223], [6.912, 4.061, 19.289], [9.879, 8.193, 17.783], [0.301, 1.854, 21.642], [5.574, -0.22, 18.11], [3.442, 5.455, 17.871], [9.547, 7.06, 19.867], [0.633, 7.103, 23.452], [1.778, 8.852, 23.026], [9.689, 3.603, 21.928], [10.034, 1.826, 14.526], [8.322, 7.106, 23.402], [8.322, 0.104, 23.4], [7.078, -0.124, 19.492], [8.614, 5.157, 19.088], [4.441, 0.107, 21.924], [7.223, 3.736, 16.379], [5.551, 8.856, 21.636], [4.216, 3.891, 19.795], [8.273, 5.358, 21.442], [7.12, 9.059, 17.37], [5.893, 4.724, 12.993], [4.346, 3.103, 11.351], [1.358, 6.236, 10.236], [9.338, 10.238, 15.992], [-0.078, 7.933, 14.798], [4.456, 7.729, 15.27], [4.055, 9.017, 17.753], [4.678, 7.765, 10.271], [0.966, 4.114, 16.069], [9.577, 0.278, 19.746], [5.422, 0.518, 11.92], [1.74, 2.814, 11.71]]}, "run_times": ["melt and quench of 2 cells with the learned potential PET-MAD, 64 runs (156 atoms): 2,021 to 5,232 s each on 4 vCPUs (AMD EPYC, Intel Xeon).", "r²SCAN relaxation, 121 runs (156 atoms): 140 to 1,164 s each on 16 vCPUs (AMD EPYC, Intel Xeon).", "HSE06 single point, 4 runs (156 atoms): 389 to 1,005 s each on 16 vCPUs (AMD EPYC, Intel Xeon)."]}